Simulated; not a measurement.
{"formula": "LaYIn2", "space_group": "Pmmm", "property": "relaxed structure and formation energy", "method": {"name": "r²SCAN", "program": "dft", "known_error": "On alloys and other crystals with few anions or none in our tests, it missed measured formation enthalpies by 0.05 eV per atom and volumes by 1.5% on average. Its competing phases and elements may have used any of our builds. Put on one zero, their energies agreed within 0.13 meV per atom in nine of ten, but about one magnetic run in fifty ended in another state."}, "notes": ["A learned potential took the relaxation's first steps, and DFT finished it. No distortion of lower symmetry was looked for, except any that an order of spins or orbitals brings, so the crystal may be unstable against one.", "The hull is built from a list of measured and predicted phases of these elements, in the same method. Most of those were relaxed by a learned potential and then loosely by DFT, which in a few left the potential's cell as it was.", "In our tests the cohesive energies of 22 transition metals missed by 0.4 eV per atom on average, and a compound carries its elements' errors in proportion.", "The states at the Fermi level are averaged over about 0.1 eV.", "The formation energy is relative to double hcp La, hcp Y (ferromagnetic in r²SCAN, unlike the real metal; the moments lower that metal by about 40 meV per Y atom) and tetragonal In."], "caution": "Some of these results are doubtful; see the notes after them.", "structure": {"cell": {"a": 3.542, "b": 4.417, "c": 7.306}, "sites": [["La", "1a", 0, 0, 0], ["Y", "1c", 0, 0, 0.5], ["In", "2t", 0.5, 0.5, 0.2766]], "relaxed_in": "r²SCAN", "before_relaxation": {"source": "a calculated one from the Alexandria database", "space_group": "Pmmm", "cell": {"a": 3.566, "b": 4.372, "c": 7.344}, "sites": [["La", "1a", 0, 0, 0], ["Y", "1c", 0, 0, 0.5], ["In", "2t", 0.5, 0.5, 0.2742]]}}, "values": {"formation_energy_eV_per_atom": -0.638, "energy_above_hull_meV_per_atom": 11, "cohesive_energy_eV_per_atom": 3.85, "band_gap_eV": 0.0, "states_at_fermi_level_per_eV_per_atom": 0.54, "unenhanced_sommerfeld_coefficient_mJ_per_K2_per_mol_of_atoms": 1.28, "density_g_per_cm3": 6.65, "volume_Å3_per_atom": 28.57, "magnetic_order": "antiferromagnetic", "kind_of_order_is_decided_in_this_method": false, "net_moment_μB_per_formula_unit": 0.0, "dimensions_of_bonding": 3, "is_polar": false, "nearest_neighbours_Å": {"In–In": 3.26, "Y–In": 3.27, "La–In": 3.48}, "neighbours": {"La": "8 In at 3.48 Å, 2 La at 3.54 Å and 2 Y at 3.65 Å [cuboctahedron]", "Y": "8 In at 3.27 Å, 2 Y at 3.54 Å and 2 La at 3.65 Å [cuboctahedron]", "In": "3 In (1 at 3.26 and 2 at 3.54 Å), 4 Y at 3.27 Å and 4 La at 3.48 Å"}, "lowest_mixture_of_other_formulas": [{"formula": "La2Y3In4", "space_group": "P2_1/c", "share_of_atoms": 0.643, "formation_energy_eV_per_atom": -0.635, "structure_is_by_analogy": true}, {"formula": "La3In5", "space_group": "Cmcm", "share_of_atoms": 0.286, "formation_energy_eV_per_atom": -0.686, "structure_is_by_analogy": true}, {"formula": "YIn", "space_group": "Cmcm", "share_of_atoms": 0.071, "formation_energy_eV_per_atom": -0.621, "structure_is_by_analogy": true}], "energy_above_that_mixture_meV_per_atom": 11}, "notes_on_the_results": {"notes": ["The YIn in the mixture lies 17 meV per atom below a measured form, which is in space group Pm-3m (COD 1539397).", "Another structure of this formula, one built by analogy with a form of LaHoIn₂, in space group Fm-3m, lies 17 meV per atom above the crystal.", "The magnetic order is undecided, since the lowest states are too close to rank with confidence. DFT often gives a metal weak moments that the real one lacks, so this one's may not be real."]}, "run_times": {"relaxation_and_ground_state": ["The learned potential PET-MAD, first guess at the structure, which DFT may not use (4 atoms): 10 s on 4 vCPUs (AMD EPYC).", "r²SCAN single point, 11 runs: from 7 s (4 atoms, 392 k-points, light settings) to 45 s (8 atoms, 192 k-points, spin-polarised, light settings) on 4 vCPUs (AMD EPYC), summing to 4.5 min.", "r²SCAN single point, 3 runs (spin-polarised): from 19 s to 33 s (both of those: 16 atoms, 96 k-points, light settings) on 16 vCPUs (AMD EPYC), summing to 84 s.", "r²SCAN relaxation, 4 runs (spin-polarised): from 12 s (4 atoms, 336 k-points, 5 steps) to 44 s (4 atoms, 1,960 k-points, 6 steps) on 16 vCPUs (AMD EPYC), summing to 2.4 min.", "r²SCAN single point with band energies (8 atoms, 980 k-points, bands at 198 k-points, spin-polarised): 31 s on 16 vCPUs (AMD EPYC).", "Together these used 87 vCPU-minutes."]}}